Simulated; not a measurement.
{"subject": "Segregation of Ti in place of W to the coincidence interface of tetragonal WSi2(110) with Ti-terminated TiN(111)", "series": ["Guests in place of W at the coincidence interface of tetragonal WSi2(110) with Ti-terminated TiN(111), in which the guest changes", "Ti in place of W at the interfaces of WSi2 (C11b), in which the other material or the faces that meet changes"], "method": "Plane-wave PAW r²SCAN, at a cutoff of 510 eV, with no spin–orbit coupling, zero-point energy or entropy. The periodic cell has 135 sites and one guest for every 0.71 nm² of the interface, 9.0 Å from its images. Its size is fixed, and its second interface, whose atoms are held, is 13.6 Å away across the WSi2. The learned potential PET-MAD proposed forms at the interface from 38 starts. r²SCAN relaxed 6 of those forms, mostly the likeliest to be lowest. The perfect crystal, in a cell of 81 sites, was searched likewise. Throughout, the perfect crystal included, the guest replaces one W atom. It may prefer another sort of site, which isn't compared here. A guest beside a vacancy wasn't tried, and a large one may lie lower there. Nor was it tried on the sites of the TiN or inside that, where it may lie lower. Relaxations ran to 0.015 eV/Å, looser than the program's default, on 6 k-points with a Gaussian smearing of 0.25 eV. Each energy is a single point on 35 k-points, at a smearing of 0.15 eV, with a search for lower electronic states, extrapolated to no smearing. In those the program solves a few k-points and interpolates to the rest, which isn't its default, and the search's trials take a coarser mesh. The other cells' meshes are about as dense. The other methods are such single points on r²SCAN's lowest structures, scaled to their own volume of WSi2: PBEsol (480 eV, lengths × 0.9988) and RPBE (480 eV, lengths × 1.011). Neighbours are an element's atoms up to 1.25 times as far as its nearest. A segregation energy is a form's energy less that of the guest's lowest form in the perfect crystal, so a negative one means that the interface binds it. The perfect crystal's lowest form was also relaxed in r²SCAN in a cell of 432 sites. That changes its lowest energy by -0.06 eV in r²SCAN, -0.05 eV in PBEsol and -0.04 eV in RPBE, and the segregation energies count from there. Whether the guest would dissolve or precipitate isn't tested.", "known_errors": "In our tests on 6 cases at interfaces, twice the area moved the lowest segregation energy by 0.04 eV on average (8% of the mean size, and at most 0.11 eV), and the change in the work of separation by 0.07 eV on average (8% of the mean size, and at most 0.18 eV). Harder searches on other potentials found a form over 0.05 eV lower, in the bulk or at the interface, in none of 20 random cases, and on the faces in 4 of 20. None of those tests had a compound wire or SiO2. In MoSi2 and WSi2 a defect's energy can converge slowly with the cell's size. So a weak binding's sign may differ at a lower coverage. ", "lab_check": "Too few measurements could be compared to pass or fail our segregation energies at interfaces. Against the only one, a loosely measured enthalpy at Al's interface with Al₂O₃, r²SCAN bound the guest too weakly, by 57% of the measured size.", "clean_interface": {"method": "r²SCAN", "surface_cells_of_wire_and_partner": [4, 9], "angle_between_their_shortest_lattice_vectors_deg": 0.2, "wire_strain_percent": 0, "partner_principal_strains_percent": [1.2, 0.4], "wire_thickness_A": 13.6, "partner_thickness_A": 9.6, "wire_atoms_in_a_full_layer": 12, "wire_atoms_added_at_the_interface": 0, "wires_outer_layers": [{"atoms": 12, "spacing_from_the_partners_first_layer_A": 2.34}], "pairs_across_the_interface": {"Si-N": {"shortest_A": 3.49}, "Si-Ti": {"shortest_A": 2.46, "within_3.25_A": {"pairs_per_nm2": 19.7, "mean_A": 2.66}}, "W-N": {"shortest_A": 3.62}, "W-Ti": {"shortest_A": 2.55, "within_3.86_A": {"pairs_per_nm2": 26.8, "mean_A": 3.32}}}, "work_of_separation_J_m2": 4.49, "work_of_parting_one_layer_within_the_wire_J_m2": 4.3, "found_by": "learned potentials' searches over translations and the number of the wire's formula units, with the lowest forms relaxed in r²SCAN. The orientation and termination were chosen, and the interface was kept sharp."}, "in_the_perfect_crystal": [{"form": "in place of W", "r²SCAN": {"site_without_the_guest": {"neighbours": "10 Si at a mean 2.61 Å and 4 W at a mean 3.21 Å", "Voronoi_volume_A3": 13.4}, "guest_to_neighbours_A": {"Si": [2.58, 2.58, 2.6, 2.6, 2.6, 2.6, 2.6, 2.6, 2.6, 2.6], "W": [3.23, 3.23, 3.23, 3.23]}, "guest_Voronoi_volume_A3": 13.2, "largest_move_of_the_host_A": 0.03, "guest_Bader_charge_e": 1.19, "guest_Hirshfeld_moment_muB": 0.0}, "PBEsol": {"guest_Hirshfeld_moment_muB": 0.0}, "RPBE": {"guest_Hirshfeld_moment_muB": 0.0}}], "at_the_interface": [{"form": "in place of W, 1.2 Å from the plane (the roomiest site)", "such_places_per_nm2": 1.41, "r²SCAN": {"site_without_the_guest": {"neighbours": "1 Ti at a mean 2.55 Å, 8 Si at a mean 2.64 Å and 2 W at a mean 3.21 Å", "Voronoi_volume_A3": 14.5}, "guest_to_neighbours_A": {"Ti": [2.53], "Si": [2.57, 2.57, 2.62, 2.65, 2.66, 2.66, 2.7, 2.7], "W": [3.24, 3.24]}, "guest_Voronoi_volume_A3": 14.6, "largest_move_of_the_host_A": 0.04, "guest_Bader_charge_e": 1.04, "guest_Hirshfeld_moment_muB": 0.22, "segregation_energy_eV": -0.11}, "PBEsol": {"guest_Hirshfeld_moment_muB": 0.0}, "RPBE": {"guest_Hirshfeld_moment_muB": 0.0}}, {"form": "in place of W, 3.5 Å from the plane", "such_places_per_nm2": 1.41, "r²SCAN": {"site_without_the_guest": {"neighbours": "10 Si at a mean 2.61 Å and 4 W at a mean 3.20 Å", "Voronoi_volume_A3": 13.3}, "guest_to_neighbours_A": {"Si": [2.45, 2.56, 2.58, 2.59, 2.59, 2.61, 2.61, 2.62, 2.62, 2.66], "W": [3.19, 3.19, 3.21, 3.21]}, "guest_Voronoi_volume_A3": 13.1, "largest_move_of_the_host_A": 0.03, "guest_Bader_charge_e": 1.2, "guest_Hirshfeld_moment_muB": 0.0, "segregation_energy_eV": 0.02}}, {"form": "in place of W, 3.5 Å from the plane (the tightest site)", "such_places_per_nm2": 1.41, "r²SCAN": {"site_without_the_guest": {"neighbours": "10 Si at a mean 2.60 Å and 4 W at a mean 3.20 Å", "Voronoi_volume_A3": 13.3}, "guest_to_neighbours_A": {"Si": [2.44, 2.56, 2.57, 2.59, 2.6, 2.61, 2.61, 2.62, 2.62, 2.68], "W": [3.2, 3.2, 3.21, 3.21]}, "guest_Voronoi_volume_A3": 13.0, "largest_move_of_the_host_A": 0.04, "guest_Bader_charge_e": 1.19, "guest_Hirshfeld_moment_muB": 0.0, "segregation_energy_eV": 0.03}}, {"form": "in place of W, 3.4 Å from the plane", "such_places_per_nm2": 2.82, "r²SCAN": {"site_without_the_guest": {"neighbours": "10 Si at a mean 2.62 Å and 4 W at a mean 3.20 Å", "Voronoi_volume_A3": 13.6}, "guest_to_neighbours_A": {"Si": [2.58, 2.58, 2.6, 2.6, 2.6, 2.6, 2.65, 2.65, 2.66, 2.69], "W": [3.13, 3.19, 3.24, 3.28]}, "guest_Voronoi_volume_A3": 13.5, "largest_move_of_the_host_A": 0.05, "guest_Bader_charge_e": 1.23, "guest_Hirshfeld_moment_muB": 0.0, "segregation_energy_eV": 0.03}}, {"form": "in place of W, 1.2 Å from the plane", "such_places_per_nm2": 2.82, "r²SCAN": {"site_without_the_guest": {"neighbours": "8 Si at a mean 2.60 Å, 4 Ti at a mean 3.14 Å and 2 W at a mean 3.20 Å", "Voronoi_volume_A3": 14.1}, "guest_to_neighbours_A": {"Si": [2.57, 2.58, 2.59, 2.59, 2.59, 2.59, 2.62, 2.65], "Ti": [2.79, 2.79, 3.44, 3.46], "W": [3.21, 3.23]}, "guest_Voronoi_volume_A3": 14.0, "largest_move_of_the_host_A": 0.02, "guest_Bader_charge_e": 1.0, "guest_Hirshfeld_moment_muB": 0.0, "segregation_energy_eV": 0.15}}, {"form": "in place of W, 1.2 Å from the plane", "such_places_per_nm2": 1.41, "r²SCAN": {"site_without_the_guest": {"neighbours": "8 Si at a mean 2.58 Å, 4 Ti at a mean 3.19 Å and 2 W at a mean 3.16 Å", "Voronoi_volume_A3": 14.0}, "guest_to_neighbours_A": {"Si": [2.56, 2.56, 2.56, 2.57, 2.57, 2.58, 2.6, 2.61], "Ti": [2.82, 2.82, 3.47, 3.47], "W": [3.19, 3.19]}, "guest_Voronoi_volume_A3": 13.9, "largest_move_of_the_host_A": 0.02, "guest_Bader_charge_e": 1.0, "guest_Hirshfeld_moment_muB": 0.0, "segregation_energy_eV": 0.25}}], "lowest_form": {"segregation_energy_eV": {"r²SCAN": -0.11, "PBEsol": -0.01, "RPBE": -0.02}, "agreement": "In r²SCAN the interface binds the guest. In PBEsol and RPBE the value is within 0.05 eV of zero. They span 0.10 eV, or 91% of the largest."}, "cohesion": {"method": "The cell is parted between its two materials by 13 Å of vacuum, with a dipole correction, and relaxed. The change in the work of separation is the guest's energy on the faces less that in its lowest form at the interface (Rice and Wang's measure), so a positive one strengthens it and a negative one embrittles it. This is ideal brittle parting, with no plasticity, and it matters only as far as the guest gathers there. r²SCAN relaxed 3 of the potential's forms on the faces. The two materials stay joined at the cell's second interface.", "lab_check": "This sort missed its lab check, of the sign of a guest's effect on adhesion. With the guest in the lowest form that counted on either face, r²SCAN (in some cases r²SCAN+rVV10) had the right sign in 12 of 13 cases where it lowers a measured adhesion, and in 6 of 11 where it raises one (3 of 11 before we found values on oxides' faces unsound, and stopped counting them). With the guest kept on the wire's face those were 9 of 13 and 9 of 11. Most of the measurements are loose, and a bare face can be far more reactive than a real one.", "doubts": ["Some of these results are doubtful; see the notes after them."], "with_the_guest_on_the_face_of_the_wire": {"form": "in place of W, in the outermost plane of the face of WSi2", "r²SCAN": {"site_without_the_guest": {"neighbours": "8 Si at a mean 2.58 Å and 2 W at a mean 3.15 Å"}, "guest_to_neighbours_A": {"Si": [2.64, 2.64, 2.65, 2.65, 2.67, 2.67, 2.71, 2.71], "W": [3.27, 3.3]}, "largest_move_of_the_host_A": 0.14, "guest_Bader_charge_e": 1.24, "guest_Hirshfeld_moment_muB": 0.0, "change_in_work_function_eV": -0.2, "segregation_energy_eV": -0.67}, "PBEsol": {"guest_Hirshfeld_moment_muB": 0.0}, "RPBE": {"guest_Hirshfeld_moment_muB": 0.0}, "change_in_work_of_separation_eV_per_guest": {"r²SCAN": -0.56, "PBEsol": -0.52, "RPBE": -0.52}, "at_this_coverage": {"r²SCAN": {"J_m2": -0.13, "percent_of_the_clean_work": -2.8}}, "agreement": "The methods agree on the sign. In r²SCAN, PBEsol and RPBE it lowers the work of separation of the interface. They span 0.04 eV, or 7% of the largest."}, "with_the_guest_on_the_face_of_the_other_material": {"form": "2.1 Å beyond the outermost plane of the face of TiN, with one W site left empty on the other face", "r²SCAN": {"site_without_the_guest": {"neighbours": "8 Si at a mean 2.58 Å and 2 W at a mean 3.15 Å"}, "guest_to_neighbours_A": {"Ti": [2.67, 2.7, 2.71], "N": [3.64, 3.65, 3.67]}, "largest_move_of_the_host_A": 0.09, "guest_Bader_charge_e": -0.06, "guest_Hirshfeld_moment_muB": 2.02, "change_in_work_function_eV": -0.95, "segregation_energy_eV": 1.98}, "PBEsol": {"guest_Hirshfeld_moment_muB": 1.72}, "RPBE": {"guest_Hirshfeld_moment_muB": 1.83}, "change_in_work_of_separation_eV_per_guest": {"r²SCAN": 2.09, "PBEsol": 2.49, "RPBE": 2.13}, "at_this_coverage": {"r²SCAN": {"J_m2": 0.47, "percent_of_the_clean_work": 10.5}}, "agreement": "The methods agree on the sign. In r²SCAN, PBEsol and RPBE it raises the work of this parting, which isn't the easiest. They span 0.40 eV, or 16% of the largest."}, "notes_on_the_results": {"doubts": ["In r²SCAN, PBEsol and RPBE, on the faces, the cell without the guest is magnetic, and the guest can change its moments.", "The clean WSi2 parts more easily within itself, so this isn't where the joint would break, and its own atoms may also gain by staying on the other face."]}}, "structure": {"about": "The lowest form at the interface, relaxed in r²SCAN, in Å, from the guest outwards. The interface is normal to z.", "cell": [[9.029, 0.0, 0.0], [4.46, 7.851, 0.0], [1.113, 0.648, 23.214]], "atoms": "Ti 0.00 0.00 0.00; Ti 0.00 0.00 2.53; Si -1.11 -0.64 -2.23; Si 1.10 0.64 -2.24; Si 2.26 1.32 0.01; Si -2.29 -1.33 0.04; Si 0.05 -2.66 0.02; Si -2.29 1.36 0.02; Si -0.06 2.70 0.05; Si 2.32 -1.38 0.05; W 1.14 -1.96 -2.32; W -1.14 1.96 -2.32; Ti 2.97 0.00 2.25; Ti 1.46 2.59 2.25; Ti -1.48 -2.59 2.26; Ti -2.99 0.00 2.26; Ti 1.51 -2.60 2.30; Ti -1.52 2.60 2.30; N 1.52 -0.88 3.48; N -0.02 1.76 3.48; N -1.52 -0.88 3.48; Si 3.38 -0.65 -2.32; Si 1.11 3.26 -2.32; Si -1.11 -3.27 -2.32; Si -3.39 0.65 -2.32; W 4.51 0.01 -0.11; W 2.24 3.92 -0.11; W 3.36 1.96 -2.36; W -3.36 -1.96 -2.36; W 0.00 0.00 -4.60; N 2.98 1.74 3.40; N 0.02 -3.49 3.40; N -3.03 1.74 3.40; Ti 1.51 0.88 4.67; Ti 0.00 -1.77 4.67; Ti -1.54 0.88 4.67; Si 4.51 2.62 -0.27; Si -4.51 -2.62 -0.28; Si -2.24 -1.31 -4.59; Si 0.02 -2.60 -4.59; Si 2.25 -1.31 -4.59; Si -0.02 2.60 -4.59; Si -2.25 1.31 -4.59; Si 2.25 1.31 -4.60; Ti 4.47 2.61 2.20; Ti -4.49 -2.61 2.18; N -3.00 -3.49 3.41; N -4.52 -0.88 3.41; Ti -3.00 -1.74 4.61; Ti 3.01 -1.75 4.62; Ti -0.03 3.48 4.63; N 0.00 0.00 5.91; W -2.23 -3.92 -4.61; W -4.52 0.00 -4.61; Ti 4.50 0.87 4.57; Ti 2.98 3.48 4.57; N 3.01 -0.02 5.87; N 1.47 2.63 5.87; N -1.51 -2.62 5.87; N -3.03 -0.02 5.87; N 1.53 -2.62 5.87; N -1.52 2.63 5.87; Si 5.63 3.28 -2.37; Si -4.49 -2.61 -4.60; Si 4.48 2.61 -4.61; Si -5.64 -3.28 -2.37; Si -1.11 -0.65 -6.85; Si 1.12 0.65 -6.86; W 1.14 -1.96 -6.87; W -1.14 1.96 -6.87; Ti -1.50 -0.87 7.16; Ti 1.50 -0.88 7.17; Ti -0.02 1.74 7.17; Si 3.40 -0.64 -6.88; Si 1.12 3.27 -6.88; Si -1.11 -3.28 -6.88; Si -3.40 0.65 -6.88; N -5.99 -3.49 3.41; W 6.73 3.92 -0.12; N 4.48 2.61 5.83; N -4.50 -2.62 5.87; Ti 2.97 1.73 7.07; Ti 0.02 -3.47 7.07; Ti -3.01 1.73 7.07; W -3.37 -1.96 -6.86; W 3.37 1.96 -6.88; Ti 5.97 3.48 4.59; Ti -4.51 -0.87 7.11; Ti -2.99 -3.49 7.11; N 1.50 0.87 8.33; N 0.00 -1.75 8.33; N -1.52 0.87 8.33; N -3.01 -1.75 8.33; N 3.01 -1.75 8.34; N -0.03 3.48 8.34; W -6.75 -3.93 -4.61; W 0.01 0.01 -9.12; N 4.50 0.85 8.27; N 2.96 3.49 8.27; Si 5.62 3.27 -6.87; Si -5.63 -3.28 -6.86; Si -2.26 -1.32 -9.10; Si 2.26 -1.31 -9.16; Si -0.02 2.61 -9.16; Si 0.02 -2.62 -9.16; Si -2.27 1.31 -9.16; Ti 0.01 0.01 9.53; Si 2.25 1.31 -9.20; Ti -1.49 -2.64 9.44; Ti -3.03 0.01 9.44; Ti 3.01 0.02 9.49; Ti -6.01 -3.50 7.12; Ti 1.50 2.61 9.49; Ti 1.50 -2.65 9.48; Ti -1.56 2.61 9.48; W -2.23 -3.93 -9.15; W -4.52 0.00 -9.15; Si -4.48 -2.61 -9.09; Si 4.49 2.61 -9.20; Ti 4.48 2.61 9.23; N 6.00 3.49 8.26; Ti -4.52 -2.63 9.56; Si -1.14 -0.66 -11.21; Si 1.09 0.64 -11.49; W 1.13 -1.96 -11.37; W -1.14 1.95 -11.37; W -3.37 -1.96 -11.35; Si -1.14 -3.25 -11.49; Si -3.38 0.62 -11.49; W -6.76 -3.93 -9.12; Si 3.42 -0.72 -11.52; Si 1.06 3.33 -11.52; W 3.37 1.96 -11.43; Si -5.60 -3.26 -11.19; Si 5.68 3.31 -11.51"}, "run_times": ["relaxations with the learned potential PET-MAD, which propose the guest's sites, 3 runs (81 to 135 atoms): 69 to 123 s each on 16 vCPUs (AMD EPYC, Intel Xeon).", "r²SCAN relaxation, 11 runs (81 to 135 atoms): 35 to 690 s each on 8 vCPUs (AMD EPYC, Intel Xeon).", "r²SCAN single point, with a search for lower electronic states, in the DFT code, 4 runs (81 atoms): 239 to 464 s each on 8 vCPUs (AMD EPYC).", "PBEsol stresses of the perfect crystal, for its lattice, in the DFT code (3 atoms): 22 s on 16 vCPUs (AMD EPYC).", "PBEsol single point, with a search for lower electronic states, in the DFT code, 4 runs (81 atoms): 87 to 263 s each on 8 vCPUs (AMD EPYC, Intel Xeon).", "RPBE stresses of the perfect crystal, for its lattice, in the DFT code (3 atoms): 25 s on 16 vCPUs (AMD EPYC).", "RPBE single point, with a search for lower electronic states, in the DFT code, 4 runs (81 atoms): 119 to 534 s each on 8 vCPUs (AMD EPYC, Intel Xeon).", "r²SCAN single point, with a search for lower electronic states, in the DFT code, 7 runs (135 atoms): 468 to 1,755 s each on 16 vCPUs (AMD EPYC, Intel Xeon).", "PBEsol single point, with a search for lower electronic states, in the DFT code, 5 runs (135 to 432 atoms): 24 to 78 s each on one H100.", "PBEsol single point, with a search for lower electronic states, in the DFT code (135 atoms): 356 s on 16 vCPUs (AMD EPYC).", "RPBE single point, with a search for lower electronic states, in the DFT code, 5 runs (135 to 432 atoms): 27 to 73 s each on one H100.", "RPBE single point, with a search for lower electronic states, in the DFT code (135 atoms): 429 s on 16 vCPUs (AMD EPYC).", "r²SCAN relaxation, 2 runs (135 atoms): 1,345 to 2,493 s each on 16 vCPUs (AMD EPYC, AMD EPYC 9755).", "r²SCAN relaxation, 5 runs (135 to 432 atoms): 17 to 45 s each on one H100.", "r²SCAN single point, with a search for lower electronic states, in the DFT code (135 atoms): 134 s on one H200.", "r²SCAN single point, with a search for lower electronic states, in the DFT code, 5 runs (135 to 432 atoms): 55 to 226 s each on one H100.", "PBEsol single point, with a search for lower electronic states, in the DFT code (135 atoms): 50 s on one H200.", "RPBE single point, with a search for lower electronic states, in the DFT code (135 atoms): 58 s on one H200."]}